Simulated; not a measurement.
{"formula": "KIn2PuBr6", "space_group": "R3", "property": "relaxed structure and formation energy", "method": {"name": "r²SCAN+rVV10", "program": "dft", "known_error": "On compounds of Pa to Cm in our tests, with or without rVV10, it missed over 50 measured formation enthalpies by 0.07 to 0.08 eV per atom and 147 volumes by 2.2% on average."}, "notes": ["A learned potential took the relaxation's first steps, and DFT finished it. No distortion of lower symmetry was looked for, except any that an order of spins or orbitals brings, so the crystal may be unstable against one.", "The values with spin–orbit coupling rest on a further run, with no atom moved and the spins started along c. All the others leave it out. With Pa to Cm we haven't tested the coupling's effect on the formation energy against measurement, and it can differ much between functionals and between programs.", "The hull is built from a list of measured and predicted phases of these elements, in the same method. Most of those were relaxed by a learned potential and then loosely by DFT, which in a few left the potential's cell as it was.", "In our tests the cohesive energies of Th to Cm missed by up to 1 eV per atom.", "The density takes Pu's mass number as 244.", "A label such as In1 counts that element's sites, in the structure's order.", "The formation energy is relative to bcc K, fcc In, distorted δ-Pu (not its usual form, antiferromagnetic in r²SCAN+rVV10, unlike the real metal) and solid Br₂.", "Our list of phases has no other structure of this formula, so none was compared.", "A partly filled 5f shell has several states in r²SCAN, and a calculation can end in one that is up to 0.1 eV per atom above the lowest, with another gap and another ranking of the magnetic orders.", "The moments on plutonium are the spins alone, without the orbital moment, which opposes the spin and is usually as large or larger. The real moments on plutonium, and their order, may be quite different, or they may vanish. With five 5f electrons plutonium's real moment is about 1 μB at most, and with six it is zero, so a larger spin here doesn't mean a larger real moment.", "Plutonium has no stable isotope, so this crystal is radioactive.", "With spin–orbit coupling a gap in r²SCAN+rVV10 is usually too narrow, so it needn't be nearer the real one than the gap without.", "r²SCAN+rVV10 can choose the wrong magnetic order, or give one to a crystal that really has none."], "caution": "Some of these results are doubtful; see the notes after them.", "structure": {"cell": {"a": 8.228, "c": 18.796}, "sites": [["K", "3a", 0, 0, 0], ["In", "3a", 0, 0, 0.2239], ["In", "3a", 0, 0, 0.7405], ["Pu", "3a", 0, 0, 0.5174], ["Br", "9b", 0.0062, 0.7347, 0.6163], ["Br", "9b", 0.0687, 0.3379, 0.1086]], "relaxed_in": "r²SCAN+rVV10", "before_relaxation": {"source": "a calculated one from the Alexandria database", "space_group": "R3", "cell": {"a": 8.136, "c": 21.198}, "sites": [["K", "3a", 0, 0, 0], ["In", "3a", 0, 0, 0.203], ["In", "3a", 0, 0, 0.71], ["Pu", "3a", 0, 0, 0.509], ["Br", "9b", 0.0104, 0.7309, 0.597], ["Br", "9b", 0.0639, 0.3455, 0.1031]]}}, "values": {"formation_energy_eV_per_atom": -1.426, "energy_above_hull_meV_per_atom": 62, "cohesive_energy_eV_per_atom": 3.31, "band_gap_eV": 1.09, "gap_is_direct": false, "least_direct_gap_eV": 1.1, "density_g_per_cm3": 4.49, "volume_Å3_per_atom": 36.73, "magnetic_order": "ferromagnetic", "kind_of_order_is_decided_in_this_method": false, "net_moment_μB_per_formula_unit": 5.0, "formation_energy_with_spin_orbit_eV_per_atom": -1.411, "band_gap_with_spin_orbit_eV": 0.94, "dimensions_of_bonding": 3, "is_polar": true, "nearest_neighbours_Å": {"Pu–Br": 2.86, "K–Br": 3.16, "In–Br": 3.21}, "neighbours": {"K": "6 Br (3 at 3.16 and 3 at 3.26 Å) [KBr₆ octahedron, angles 78 to 111°]", "In1": "6 Br (3 at 3.27 and 3 at 3.34 Å)", "In2": "6 Br (3 at 3.21 and 3 at 3.35 Å)", "Pu": "6 Br (3 at 2.86 and 3 at 2.89 Å) [PuBr₆ octahedron, angles 83 to 98°]", "Br1": "1 Pu at 2.89 Å, 1 K at 3.16 Å and 2 In at 3.21 and 3.27 Å", "Br2": "1 Pu at 2.86 Å, 1 K at 3.26 Å and 2 In at 3.34 and 3.35 Å"}, "lowest_mixture_of_other_formulas": [{"formula": "InBr", "space_group": "Cmcm", "share_of_atoms": 0.4, "formation_energy_eV_per_atom": -0.741, "structure_is_from": "the Materials Project"}, {"formula": "K2PuBr5", "space_group": "Pnma", "share_of_atoms": 0.4, "formation_energy_eV_per_atom": -2.012, "structure_is_by_analogy": true}, {"formula": "PuBr3", "space_group": "C2/m", "share_of_atoms": 0.2, "formation_energy_eV_per_atom": -1.936, "structure_is_from": "the Materials Project"}], "energy_above_that_mixture_meV_per_atom": 62}, "notes_on_the_results": {"notes": ["The crystal's relaxation moved far from the starting structure.", "Through its 6 Br, In1 shares edges with 3 Pu, and corners with 6 In (In–Br–In 111 to 130°). Through its 6 Br, In2 shares a face with 1 Pu, and corners with 6 In (In–Br–In 111 to 130°) and 3 Pu. Through its 6 Br, Pu shares a face with 1 In, edges with 3 In, and corners with 3 In. That count leaves out K.", "The magnetic order is undecided, since the lowest states are too close to rank with confidence.", "A distortion to a lower symmetry strains the crystal by up to 0.3% and shifts atoms by up to 0.05 Å, which is averaged out in the structure that is given.", "The band gap is indirect, from Γ to the zone-boundary point k = (0.5, 0, 0.5). Both edges of the gap belong to the majority spin. The least direct gap within one spin lies at the zone-boundary point k = (0.5, 0, 0.5). r²SCAN puts the filled 5f levels of plutonium too high and the empty ones too low, so the real gap may be much wider than r²SCAN's, as it was by 1.5 to 2 eV in our tests of three dioxides. Here k is in the reciprocal axes of the conventional cell."]}, "run_times": {"relaxation_and_ground_state": ["The learned potential PET-OMat, first guess at the structure, which DFT may not use (10 atoms): 10 s on 4 vCPUs (Intel Xeon).", "r²SCAN+rVV10 single point, 3 runs (10 atoms, spin-polarised): from 20 s (50 k-points, light settings) to 2.0 min (3×3×3 k-mesh) on 4 vCPUs, summing to 2.7 min.", "r²SCAN+rVV10 single point, 10 runs (spin-polarised): from 9 s (10 atoms, 4×4×4 k-mesh, light settings) to 3.5 min (10 atoms, 5×5×5 k-mesh) on 16 vCPUs, summing to 15 min.", "r²SCAN+rVV10 relaxation, 7 runs (spin-polarised): from 62 s (10 atoms, 4×4×4 k-mesh, 2 steps) to 43 min (20 atoms, 18 k-points, 18 steps) on 16 vCPUs, summing to 1.9 h.", "r²SCAN+rVV10 relaxation, 2 runs (20 atoms, 18 k-points, spin-polarised): 4.6 min (2 steps) and 23 min (16 steps) on 32 vCPUs.", "r²SCAN+rVV10 relaxation, with its SCF unconverged, 2 runs (20 atoms, 18 k-points, spin-polarised): 5.9 to 6.7 min each on 16 vCPUs (Intel Xeon).", "r²SCAN+rVV10 single point with band energies, 3 runs (10 atoms, spin-polarised): from 3.8 min (5×5×5 k-mesh, bands at 126 k-points) to 12 min (5×5×5 k-mesh, bands at 44 k-points) on 16 vCPUs, summing to 20 min.", "r²SCAN+rVV10+SOC single point with band energies, 2 runs (10 atoms, 3×3×3 k-mesh): 2.6 min (bands at 19 k-points) and 11 min (with a search for the band edges over many further k-points) on 16 vCPUs (AMD EPYC).", "Together these used 62 vCPU-hours."]}}